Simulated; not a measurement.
{"formula": "Y2CSe", "space_group": "R-3m", "property": "spin–orbit splittings at the band edges", "method": {"name": "r²SCAN with spin–orbit coupling", "program": "dft", "known_error": "In our tests on 11 semiconductors with no atom heavier than tellurium, r²SCAN's split-off energies were typically 5% under the measured ones (in Carrier and Wei, arXiv:cond-mat/0403409), while its gaps are usually too narrow, and its spin splittings have had only one test against measurement (Sakano et al., arXiv:1205.3005)."}, "notes": ["The bands, and so the gap, were made self-consistent with spin–orbit coupling, with no atom moved."], "caution": "The crystal's structure or ground state is in some doubt; see the notes after the results.", "values": {"r²SCAN_gap_without_the_coupling_eV": 0.1, "r²SCAN_gap_with_the_coupling_eV": 0.0}, "structure": {"cell": {"a": 3.77, "c": 19.7}, "sites": [["Y", "6c", 0, 0, 0.2658], ["C", "3a", 0, 0, 0], ["Se", "3b", 0, 0, 0.5]], "relaxed_in": "r²SCAN", "starting_structure": "a calculated one from the Alexandria database"}, "ground_state": {"method": "r²SCAN", "program": "dft", "energy_above_hull_meV_per_atom": 0, "magnetic_order": "none"}, "notes_on_the_results": {"notes": ["With the coupling any gap is under 0.05 eV in this functional, so there are no band edges to tell of.", "HSE06 with the coupling keeps a gap, of 0.29 eV.", "The remaining notes are on the crystal's structure and ground state.", "In r²SCAN, a gap as narrow as this crystal's is often half the real one, or less."]}, "run_times": {"this_property": ["r²SCAN+SOC single point with band energies (4 atoms, 432 k-points, with a search for the band edges over many further k-points): 8 s on 16 vCPUs (AMD EPYC)."]}}